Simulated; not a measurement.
{"formula": "W2Rh3B5", "space_group": "Imm2", "property": "electric field gradients and quadrupole couplings", "method": {"name": "r²SCAN", "program": "dft", "known_error": "In our tests on 74 crystals, 83 quadrupole couplings of various elements lay typically 10% from the measured ones, and within 25% four times in five, though small ones can be far off."}, "notes": ["The gradients are for atoms at rest. Vzz is the tensor's principal value of largest size. A coupling is the size of eQVzz/h, for the isotope's tabulated quadrupole moment Q (Stone, IAEA, INDC(NDS)-0833, 2021). A site's number counts its element's sites in the structure's order.", "Spin–orbit coupling is left out, which can move the gradients at and beside W. In our tests it moved some heavy elements' by next to nothing, and Bi's in Bi₂Se₃ by over half.", "We haven't compared a gradient at W with measurement, so the known error doesn't cover it."], "caution": "Some of these results are doubtful; see the notes after them.", "structure": {"cell": {"a": 2.871, "b": 15.602, "c": 4.697}, "sites": [["W", "4d", 0, 0.3488, 0], ["Rh", "2a", 0, 0, 0.4957], ["Rh", "4d", 0, 0.0933, 0.9948], ["B", "2b", 0, 0.5, 0.3337], ["B", "4d", 0, 0.22, 0.1977], ["B", "4d", 0, 0.2213, 0.7996]], "relaxed_in": "r²SCAN", "starting_structure": "a guess, made by putting other elements into another crystal's structure, and relaxing or resizing it with learned potentials"}, "values": {"sites": {"W": {"Vzz_1e21_V_per_m2": 13.0, "asymmetry": 0.45}, "Rh1": {"Vzz_1e21_V_per_m2": -3.78, "asymmetry": 0.74}, "Rh2": {"Vzz_1e21_V_per_m2": 5.3, "asymmetry": 0.26}, "B1": {"Vzz_1e21_V_per_m2": -0.35, "asymmetry": 0.35, "Vzz_axis": "along a", "isotope": "11B", "quadrupole_coupling_size_MHz": 0.34, "highest_NQR_line_MHz": 0.173}, "B2": {"Vzz_1e21_V_per_m2": 0.64, "asymmetry": 0.61, "Vzz_axis": "at 63° to its shortest bond (to B)", "isotope": "11B", "quadrupole_coupling_size_MHz": 0.623, "highest_NQR_line_MHz": 0.33}, "B3": {"Vzz_1e21_V_per_m2": 0.65, "asymmetry": 0.8, "Vzz_axis": "at 63° to its shortest bond (to B)", "isotope": "11B", "quadrupole_coupling_size_MHz": 0.635, "highest_NQR_line_MHz": 0.35}}}, "ground_state": {"method": "r²SCAN", "program": "dft", "energy_above_hull_meV_per_atom": 61, "magnetic_order": "none"}, "notes_on_the_results": {"notes": ["By Löwdin's projections, B1's p orbital along the axis of Vzz holds 0.85 electrons, and the two across it 0.86 each on average; B2's p orbital along the axis of Vzz holds 0.77 electrons, and the two across it 0.88 each on average; B3's p orbital along the axis of Vzz holds 0.77 electrons, and the two across it 0.88 each on average. These counts move charge from anions to cations, so they compare only between sites with like neighbours, and to about 0.03 electron. In our tests an imbalance of under 0.2 electron followed the gradient poorly.", "At W, Rh1 and Rh2, a coarser mesh of k-points may change the gradient by up to a quarter, or by 0.04 × 10²¹ V/m² where it is small."]}, "run_times": {"this_property": ["r²SCAN single point with electric field gradients, 2 runs (10 atoms): 24 s (1,875 k-points) and 32 s (3,840 k-points) on 16 vCPUs.", "r²SCAN single point (10 atoms, 972 k-points): 30 s on 4 vCPUs (AMD EPYC).", "Together these used 17 vCPU-minutes."]}}